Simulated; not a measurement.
{"formula": "Cu2U3O8(CO3)2(OH)2·4H2O", "space_group": "P-1", "property": "magnetic ordering temperature, exchange couplings and magnons", "method": {"name": "r²SCAN+U+rVV10 (U = 3 eV on Cu) fit to collinear orders' energies, with a classical Monte Carlo", "program": "The DFT code and UppASD 6.0.2", "known_error": "Our tests had too few crystals with such spins to give its error."}, "notes": ["These values belong to the calculated collinear order, which may well not be the real one, and another order would have others.", "The couplings are from the energies of collinear orders, with the relaxed crystal held. 13 runs were made, in cells of up to 74 atoms. The k-meshes have 12 to 24 points.", "Without a U, this fit gave KCuF₃ five times its measured temperature, so with spins on Cu its temperatures may be far too high.", "The model leaves out anisotropy, which can hold a collinear order against a small gain.", "The Curie–Weiss temperature is much rougher than an ordering temperature, and can have the wrong sign where couplings compete.", "A coupling's neighbours are the number of such pairs that an atom of its first site has, on average.", "With the same couplings, quantum spins S would have mean-field and Curie–Weiss temperatures (S + 1)/S times as large as these classical ones.", "With a U the couplings and magnons may still be too strong. Classical spins order too low, which can hide that in the temperature.", "The values leave out spin–orbit coupling.", "The remaining notes are on the crystal's structure and ground state.", "In our tests on ten oxides and oxychlorides of divalent Cu, the gap in r²SCAN with a U missed measured ones by 0.4 eV on average, and was from 1.0 too narrow to 0.4 too wide.", "With spin–orbit coupling a gap in r²SCAN+U+rVV10 is usually too narrow, so it needn't be nearer the real one than the gap without.", "r²SCAN+U+rVV10 can choose the wrong magnetic order, or give one to a crystal that really has none."], "caution": "Some of these results are doubtful; see the notes after them.", "values": {"curie_temperature_K": null, "mean_field_temperature_K": null, "curie_weiss_temperature_K": 0.67, "model_keeps_the_order": false, "magnon_bandwidth_meV": null, "mean_spins_with_what_they_induce_μB": {"Cu": 1.0}, "chief_couplings": [{"pair": "Cu–Cu", "distance_Å": 3.25, "neighbours": 1, "J_meV": -0.06}, {"pair": "Cu–Cu", "distance_Å": 3.65, "neighbours": 1, "J_meV": 0.25}, {"pair": "Cu–Cu", "distance_Å": 7.71, "neighbours": 2, "J_meV": -0.01}]}, "structure": {"cell": {"a": 6.898, "b": 7.722, "c": 7.715, "alpha": 90.09, "beta": 91.59, "gamma": 94.32}, "sites": [["Cu", "2i", 0.2643, 0.4964, 0.4939], ["U", "1a", 0, 0, 0], ["U", "2i", 0.4834, 0.862, 0.8033], ["H", "2i", 0.1667, 0.6685, 0.2206], ["H", "2i", 0.1826, 0.3207, 0.7741], ["H", "2i", 0.3234, 0.4875, 0.8226], ["H", "2i", 0.3679, 0.5999, 0.1837], ["H", "2i", 0.5258, 0.2426, 0.5403], ["C", "2i", 0.0278, 0.23, 0.3187], ["O", "2i", 0.0045, 0.8054, 0.1373], ["O", "2i", 0.0359, 0.3344, 0.4455], ["O", "2i", 0.1352, 0.8409, 0.7419], ["O", "2i", 0.178, 0.1857, 0.2391], ["O", "2i", 0.2511, 0.5749, 0.2495], ["O", "2i", 0.2865, 0.4022, 0.7311], ["O", "2i", 0.3154, 0.013, 0.991], ["O", "2i", 0.4615, 0.679, 0.5592], ["O", "2i", 0.4452, 0.665, 0.9318], ["O", "2i", 0.5181, 0.0541, 0.6733]], "relaxed_in": "r²SCAN+U+rVV10 (U = 3 eV on Cu)", "starting_structure": "a measured one from the Crystallography Open Database"}, "ground_state": {"method": "r²SCAN+U+rVV10", "program": "dft", "energy_above_hull_meV_per_atom": 0, "magnetic_order": "ferromagnetic", "kind_of_order_is_decided_in_this_method": false}, "notes_on_the_results": {"notes": ["They are fitted to E = −Σ J e·e over pairs of unit vectors, so a positive J favours parallel spins. There are 5 couplings, out to 7.7 Å, which take in those of longer bonds. Of the couplings, 2 are too small to tell from none, and taken as none. The fit misses the energies by 0.01 meV per spin, where those energies span 0.32 meV per spin. One of the orders lies 0.07 meV per spin below the calculated order.", "All of one atom's couplings add up to: Cu +0.17 meV.", "Cooled in UppASD, the model ends in a spiral or canted state, 0.08 meV per spin below this order. That gain is 46.8% of the cooled state's energy. In that state the Cu–Cu pairs at 3.25 Å that are parallel in this order have a mean cosine of −1.00, and the Cu–Cu pairs at 7.71 Å that are parallel in this order have a mean cosine of −1.00.", "In a classical Monte Carlo (UppASD) the cooled state orders at 0.20 K, against 1.3 K in mean field. Since that state isn't the collinear order that was calculated, neither of its temperatures is given as a value. In one direction its order has next to no stiffness, since its layers or chains are hardly coupled or since couplings cancel, and a lone layer or chain of such spins never quite orders. So the Monte Carlo's figure is only an estimate: the temperature at which the order spreads across the finite sample that was simulated, or across one of its layers. Whether and where the real crystal orders would depend on its anisotropy and on quantum fluctuations, which are left out.", "The remaining notes are on the crystal's structure and ground state.", "The magnetic order is undecided, since the lowest states are too close to rank with confidence.", "The gap depends on the order: in r²SCAN+U+rVV10 and on the same k-points, another state, with opposed spins and no net moment, has a gap that is 0.05 eV wider."]}, "run_times": {"this_property": ["r²SCAN+U+rVV10 single point, 13 runs (spin-polarised): from 36 s (37 atoms, 24 k-points) to 2.2 min (74 atoms, 18 k-points) on 16 vCPUs (AMD EPYC), summing to 16 min.", "UppASD, classical Heisenberg Monte Carlo temperature scan with the model's ground state (2 spins and 4 couplings per cell, supercells of some thousands of spins): 94 s on 16 vCPUs (AMD EPYC).", "Together these used 4.6 vCPU-hours."]}}